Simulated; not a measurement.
{"formula": "Mg3Si6P8", "space_group": "P4_332", "property": "point defect", "of": {"defect": "Mg vacancy", "site": ["Mg", "8c", 0.4888, 0.4888, 0.4888]}, "method": {"name": "r²SCAN supercell at one k-point, searched from several starting structures in PBEsol, corrected for its size, and set against HSE06's band edges", "program": "VASP 6.6.1, with our DFT code for the band edges and the permittivity, and pydefect 0.10.1 for the correction"}, "notes": ["Two or more of the vacancy's holes can bond the anions around it in many ways, and the search began from few of those. In our tests on cations' vacancies a wider one lowered some states by over 1 eV, and changed the stable charges of 25 of 38, mostly by adding a positive one low in the gap. So at the charges that hold that many holes the energy may be too high, and a stable charge or a level may be missing or wrong.", "Each charge's spin was chosen at a k-point that splits degenerate levels, and in PBEsol unless another came close there, so a higher one may be the true one. Only the nearest neighbours are listed, so longer bonds may be left out. HSE06 often makes so wide a gap too narrow, by a few tenths of an eV or, in the widest, by over 2 eV, so levels may lie further from one edge or both than is given, and one just inside the true gap may be missed. The edges' error also passes into the formation energies of charged states, and of those with a shallow or localised carrier.", "The remaining notes are on the crystal's structure and ground state.", "The gap in r²SCAN is typically 20 to 30% too narrow, by our tests."], "caution": "Some of these results are doubtful; see the notes after them.", "structure": {"cell": {"a": 11.287}, "sites": [["Mg", "4a", 0.125, 0.125, 0.125], ["Mg", "8c", 0.4888, 0.4888, 0.4888], ["Si", "24e", 0.049, 0.3198, 0.4205], ["P", "8c", 0.3537, 0.3537, 0.3537], ["P", "24e", 0.1117, 0.1374, 0.3757]], "relaxed_in": "r²SCAN", "starting_structure": "a calculated one from the Open Quantum Materials Database"}, "values": {"host_band_gap_eV": 2.69, "stable_charges": [1, 0, -1, -2], "further_charges_may_be_stable": true, "transition_levels": [{"charges": "+1/0", "above_valence_band_eV": null, "below_conduction_band_eV": null}, {"charges": "0/-1", "above_valence_band_eV": null, "below_conduction_band_eV": null}, {"charges": "-1/-2", "above_valence_band_eV": null, "below_conduction_band_eV": null}], "formation_energy_with_fermi_level_at_valence_band_top_eV": {"+1": null, "0": null, "-1": null, "-2": 4.85}, "formation_energy_with_fermi_level_in_mid_gap_eV": 2.16, "growth_for_these_energies": {"favours_the_defect": "most", "chemical_potentials_from_elements_at_0_K_eV": {"Mg": -1.38}, "in_equilibrium_with": ["the phases into which the crystal would decompose, in its place", "elemental Si", "solid SiP from the Materials Project", "solid MgSiP₂ from the Materials Project"]}, "unpaired_electrons": {"+1": 1, "0": 2, "-1": 1, "-2": 0}}, "ground_state": {"method": "r²SCAN", "program": "our DFT code", "energy_above_hull_meV_per_atom": 8, "magnetic_order": "none"}, "notes_on_the_results": {"notes": ["Charges from +2 to −2 were calculated, in a supercell of 68 atoms whose images lie 11.3 Å apart. There, at one mean-value k-point, away from Γ, VASP relaxed 18 defect structures with PBEsol, and then, with r²SCAN, the best at each charge that the defect held. A relaxation stops, often at its first step in the second functional, once it is predicted to gain under 4 meV more in the first or 8 meV in the second, and that gain is counted. One that runs out of steps may have up to 50 meV left. The size correction (after Kumagai and Oba) uses a static permittivity of 10.9. Of two sites it is on the one that is lowest at a charge of 0, by 0.72 eV in PBEsol. Its other charges were started only there, and on another site its levels may differ.", "Aligned by the mean electrostatic potential, HSE06's valence-band top lies 0.32 eV below r²SCAN's, and its conduction-band bottom 0.13 eV above r²SCAN's, whose gap is 2.24 eV with the supercell's settings. Unless it is said below, a deep level stays put while those edges move, so its depth changes by that edge's shift.", "At a charge of +1 and 0 the hole has a wide orbital made of the band's own states, so that hole's energy is counted from the valence-band top, and moves with it from r²SCAN to HSE06. It isn't clear whether one of its orbitals shifts with a band edge from r²SCAN to HSE06, which leaves its acceptor level (between 0.58 and 0.90 eV above the valence-band top) and its level (−1/−2) unsettled.", "At a charge of 0, with two unpaired electrons and 70% of the atoms' spin on three P, its 4 nearest P (at first 2.51 to 2.64 Å away) move about 0.1 Å inwards. At a charge of −1, with one unpaired electron and 70% of the atoms' spin on two P, its 4 nearest P (at first 2.51 to 2.64 Å away) move about 0.1 Å inwards. At a charge of +1, with one unpaired electron and 71% of the atoms' spin on three P, its 4 nearest P (at first 2.51 to 2.64 Å away) move by up to 0.4 Å inwards. At a charge of −2, its 4 nearest P (at first 2.51 to 2.64 Å away) move about 0.1 Å inwards.", "At a charge of +2 it or the atoms near it can rearrange, but the best such structure that was found misses being stable by 0.10 eV where it comes nearest: one P atom nearby moves 1.0 Å towards the site, and then has 2 Si at 2.29 to 2.35 Å, while one other P atom moves 0.6 Å towards the site.", "These energies put the crystal 8 meV per atom above its competing phases of other formulas, which is within the functional's error, so it is taken as level with them, which narrows the chemical potentials' range or fixes them.", "At a charge of −1 the defect can capture an electron from the conduction-band bottom, which frees 1.47 eV. Its luminescence isn't settled, since its level (−1/−2) turns on whether one of its orbitals moves with a band edge, which is in doubt, so these numbers are only for information. The atoms then move, by 1.8 amu^½ Å in mass-weighted distance, and give 0.22 eV to phonons, so the emission peaks at 1.24 eV. Of that relaxation, 0.04 eV is the correction for the cell's size, mostly for the ions' polarisation beyond it. The motion and its forces are only those within the cell. By the forces that set off that motion, the phonons' mean energy is 37 meV, and so the Huang–Rhys factor is 6.1. That makes the band 0.21 eV wide at half its height in the cold, and 0.27 eV at 300 K. The two states' parabolas cross 1.7 eV up, which is the classical barrier to capture without light. Any error in HSE06's gap passes into these energies.", "These numbers aren't settled, and are only for information. With the Fermi level at the valence-band top, the formation energy came out at 2.62 eV at a charge of +2, 2.53 eV at +1, 3.04 eV at 0 and 3.62 eV at −1. Counted from the valence-band top, the runs put the level (+1/0) at 0.52 eV, the level (0/−1) at 0.58 eV and the level (−1/−2) at 1.22 eV.", "With the Fermi level less than 0.27 eV below the conduction-band bottom its energy is below zero, so it would form until it had pushed the Fermi level back."], "on_the_method": {"known_error": "This sort of defect wasn't checked systematically, but donors' levels deeper than 0.1 eV were 0.4 eV from measured ones on average, and anion vacancies' 0.6 eV; formation energies were 0.5 eV off for Schottky and Frenkel pairs, nearly all in halides, and a like calculation of neutral oxygen vacancies was 0.8 eV off."}}, "run_times": {"this_property": ["Our DFT code, r²SCAN single point (68 atoms, 2×2×2 k-mesh): 41 s on 4 vCPUs (Intel Xeon).", "Our DFT code, HSE06 single point with band energies (68 atoms, 4 k-points, bands at 3 k-points): 6.2 min on 32 vCPUs (Intel Xeon).", "Our DFT code, r²SCAN single point with band energies (68 atoms, 3×3×3 k-mesh, bands at 4 k-points): 40 s on 16 vCPUs (Intel Xeon).", "Our DFT code, r²SCAN DFPT Γ-point phonons, permittivity and Born charges with their ground state (68 atoms, 3×3×3 k-mesh, further k-points of its own for the field's response): 6.9 min on 16 vCPUs (Intel Xeon).", "pydefect, finite-size charge corrections, 18 runs: 2 to 3 s each on 4 vCPUs, summing to 39 s.", "Its runs, timed or not, include those on the perfect crystal, and any on an element, but not those behind its hull of competing phases."]}}